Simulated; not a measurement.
{"formula": "HfAl2", "space_group": "P6_3/mmc", "property": "plasma frequency and Fermi velocity", "method": {"name": "r²SCAN", "program": "The DFT code and BoltzTraP2 26.3.1", "known_error": "In our tests on 28 metals, its plasma frequencies missed the measured ones by 13% in the median and were mostly too high, most of all in the magnets Fe and FeSn, at 1.7 and 2.6 times the measured."}, "notes": ["BoltzTraP2 interpolated the bands from 1320 irreducible k-points. The sums over the Fermi surface are at 300 K, without spin–orbit coupling. The plasma frequency is Drude's, unscreened. All electrons are taken to have one mean free path λ, which isn't calculated. Correlations that make electrons heavier are left out."], "caution": "Some of these results are doubtful; see the notes after them.", "values": {"plasma_frequency_eV": 2.14, "rms_fermi_velocity_1e5_m_per_s": 3.12, "resistivity_times_mean_free_path_1e-16_ohm_m2": 40.7, "lowest_plasma_frequency_eV": 2.06, "highest_plasma_frequency_eV": 2.29, "resistivity_times_mean_free_path_along_best_axis_1e-16_ohm_m2": 40.6, "resistivity_times_mean_free_path_along_worst_axis_1e-16_ohm_m2": 41.0}, "structure": {"cell": {"a": 5.232, "c": 8.645}, "sites": [["Hf", "4f", "1/3", "2/3", 0.0643], ["Al", "2a", 0, 0, 0], ["Al", "6h", 0.8292, 0.6584, 0.25]], "relaxed_in": "r²SCAN", "starting_structure": "a calculated one from the Materials Project"}, "ground_state": {"method": "r²SCAN", "program": "dft", "energy_above_hull_meV_per_atom": 0, "magnetic_order": "none"}, "notes_on_the_results": {"notes": ["The plasma frequency is 2.06 eV in the ab plane and 2.29 along c, with a root mean square of 2.14.", "The resistivity times λ is 40.6 × 10⁻¹⁶ Ω m² in the ab plane and 41.0 along c, with a harmonic mean of 40.7.", "A check of the slopes at some points suggests that the interpolation makes the plasma frequency about 3% too low.", "The remaining notes are on the crystal's structure and ground state.", "Learned potentials relaxed some other structures of this formula and put them higher, and DFT didn't calculate them, so one may still be lower."]}, "run_times": {"this_property": ["r²SCAN single point with band energies, 2 runs (12 atoms, 320 k-points): 17 s (bands at 48 k-points) and 30 s (bands at 216 k-points) on 4 vCPUs (Intel Xeon).", "r²SCAN single point with band energies, 2 runs (12 atoms, 320 k-points): 3 s (bands at 105 k-points) and 8 s (bands at 1,320 k-points) on one H100 GPU.", "r²SCAN single point with band energies, 5 runs (12 atoms, 320 k-points): from 10 s (bands at 320 k-points) to 20 s (bands at 520 k-points) on 16 vCPUs, summing to 72 s.", "BoltzTraP2, band interpolation and Boltzmann transport, 5 runs (12 atoms): from 4 s (5 bands, 48 irreducible k-points) to 18 s (6 bands, 1,320 irreducible k-points) on 4 vCPUs (AMD EPYC), summing to 36 s.", "Together these used 25 vCPU-minutes and 11 s of an H100."]}}